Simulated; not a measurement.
{"formula": "Rb2PbHgCl6", "space_group": "R-3", "property": "refractive index and optical absorption", "method": {"name": "r²SCAN+rVV10 by independent particles, moved to HSE06's gap, without excitons, local fields, phonons or spin–orbit coupling", "program": "dft", "known_error": "In our tests on 54 crystals with direct gaps over 1.2 eV, it missed the refractive index measured below the gap by 3% on average, while Abbe numbers were about a quarter too high, and absorption near the edge was often only half the measured."}, "notes": ["The onsets share the error of HSE06's gap. In our tests on 150 semiconductors to which it gave 1 to 4 eV, HSE06 missed the measured gap by 0.3 eV on average, and was up to about 1 eV too narrow in ionic ones.", "In our tests on five halides of Tl or Pb, HSE06's gap with the coupling was 0.4 to 1.0 eV narrower than the measured one.", "Coordinates of k are in the reciprocal axes of the conventional cell.", "The remaining notes are on the crystal's structure and ground state.", "With spin–orbit coupling a gap in r²SCAN+rVV10 is usually too narrow, so it needn't be nearer the real one than the gap without."], "caution": "Some of these results are doubtful; see the notes after them.", "structure": {"cell": {"a": 7.726, "c": 17.844}, "sites": [["Rb", "6c", 0, 0, 0.2579], ["Pb", "3a", 0, 0, 0], ["Hg", "3b", 0, 0, 0.5], ["Cl", "18f", 0.015, 0.4304, 0.2493]], "relaxed_in": "r²SCAN+rVV10", "starting_structure": "a calculated one from the Alexandria database"}, "values": {"refractive_index_at_long_wavelengths": 1.91, "electronic_permittivity": 3.65, "refractive_index_at_589_nm": 2.0, "refractive_index_at_589_nm_by_polarisation": {"across c": 2.02, "along c": 1.97}, "birefringence_at_long_wavelengths": 0.044, "birefringence_at_589_nm": 0.053, "abbe_number": 11, "onset_of_direct_absorption_at_1_per_μm_eV": 3.36, "onset_above_band_gap_eV": 0.78, "onset_of_direct_absorption_at_10_per_μm_eV": 3.36, "direct_absorption_at_589_nm_per_μm": 0, "efficiency_of_an_ideal_solar_cell_0.5_μm_thick_by_direct_absorption_percent": 1.4}, "ground_state": {"method": "r²SCAN+rVV10", "program": "dft", "energy_above_hull_meV_per_atom": 40, "magnetic_order": "none"}, "notes_on_the_results": {"notes": ["Every transition is moved up by 0.64 eV, which makes the least direct gap 3.36 eV, as in HSE06. The band gap in HSE06 is 2.58 eV, and without phonons nothing is absorbed between the two.", "The transition across r²SCAN+rVV10's least direct gap, at a point near k = (0.34, 0.3, 0.58), is allowed: its Kane energy 2|p|²/m is 1.51 eV, as a mean over polarisations (2.0 across c and 0.62 along c).", "Up to 10 eV, the mean ε₂, smoothed by 0.1 eV, has peaks of 3.7 at 3.5 eV, 3.8 at 6.3 eV and 4.4 at 9.7 eV.", "Sunlight (AM1.5G) offers 5.3 mA/cm² above the band gap of 2.58 eV, of which a film 500 nm thick on a mirror, with no reflection at its front, absorbs 0.7 by direct transitions. With only the radiative loss of a perfect absorber with that gap, a film's efficiency would be 1.4%. With so indirect a gap a real film also absorbs with a phonon's help, as silicon does, and could be far more efficient.", "Spin–orbit coupling, which is left out, narrows the least direct gap by 0.14 eV, and may move the onsets by as much.", "The remaining notes are on the crystal's structure and ground state.", "Spin–orbit coupling narrows the gap in r²SCAN+rVV10 little, if at all. In our tests on such compounds of Pb, Bi or Po, that gap was typically 20 to 30% narrower than HSE06's, which may itself be too wide."]}, "run_times": {"this_property": ["HSE06 single point with band energies, 2 runs (10 atoms, 3×3×3 k-mesh): 16 s (bands at 1 k-point) and 18 s (bands at 4 k-points) on 16 vCPUs (Intel Xeon).", "r²SCAN+rVV10 single point with independent-particle optics (10 atoms, 4×4×4 k-mesh, 101 bands, k·p interpolation between the k-points): 55 s on 4 vCPUs (Intel Xeon).", "r²SCAN+rVV10 single point with independent-particle optics (10 atoms, 4×4×4 k-mesh, 1 k-point for the optics, 23 empty bands): 31 s on 4 vCPUs (Intel Xeon).", "Together these used 15 vCPU-minutes."]}}